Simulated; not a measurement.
{"formula": "CuMg2AlSe4", "space_group": "I-42m", "property": "refractive index and optical absorption", "method": {"name": "r²SCAN by independent particles, moved to HSE06's gap, without excitons, local fields, phonons or spin–orbit coupling", "program": "dft", "known_error": "In our tests on 54 crystals with direct gaps over 1.2 eV, it missed the refractive index measured below the gap by 3% on average, while Abbe numbers were about a quarter too high, and absorption near the edge was often only half the measured."}, "notes": ["The onsets share the error of HSE06's gap. In our tests on 80 compounds of Cu or Ag, HSE06 missed the measured gap by 0.35 eV on average, and was usually too narrow.", "The remaining notes are on the crystal's structure and ground state.", "r²SCAN puts Cu's and Ag's filled d levels too high, so such a compound's gap is typically 0.6 to 1.1 eV too narrow, and can close."], "values": {"refractive_index_at_long_wavelengths": 2.26, "electronic_permittivity": 5.11, "refractive_index_at_589_nm": 2.38, "refractive_index_at_589_nm_by_polarisation": {"across c": 2.4, "along c": 2.34}, "birefringence_at_long_wavelengths": 0.042, "birefringence_at_589_nm": 0.056, "abbe_number": null, "onset_of_direct_absorption_at_1_per_μm_eV": 2.85, "onset_above_band_gap_eV": 0.13, "onset_of_direct_absorption_at_10_per_μm_eV": 3.78, "direct_absorption_at_589_nm_per_μm": 0, "efficiency_of_an_ideal_solar_cell_0.5_μm_thick_by_direct_absorption_percent": 6.5}, "structure": {"cell": {"a": 5.767, "c": 11.495}, "sites": [["Cu", "2a", 0, 0, 0], ["Mg", "4d", 0, 0.5, 0.25], ["Al", "2b", 0, 0, 0.5], ["Se", "8i", 0.2457, 0.2457, 0.3844]], "relaxed_in": "r²SCAN", "starting_structure": "a calculated one from the Alexandria database"}, "ground_state": {"method": "r²SCAN", "program": "dft", "energy_above_hull_meV_per_atom": 18, "magnetic_order": "none"}, "notes_on_the_results": {"notes": ["Every transition is moved up by 0.78 eV, which makes the least direct gap 2.72 eV, as in HSE06. That is also its band gap.", "The transition across r²SCAN's least direct gap, at Γ, is allowed: its Kane energy 2|p|²/m is 1.5 eV, as a mean over polarisations (0.00 across c and 4.6 along c). Another strong transition lies only 0.12 eV higher, and isn't counted.", "Some polarisation reaches 1 per μm at 2.75 eV, and at 2.87 eV all of them do, a spread of 0.12 eV. By axis, it is first reached at 2.87 eV across c and 2.75 eV along c.", "Up to 10 eV, the mean ε₂, smoothed, has peaks of 3.8 at 4.2 eV, 3.8 at 4.9 eV and 12 at 7.2 eV.", "The mean index rises by 0.1101 from 656 to 486 nm, for an Abbe number of 12.5, which doesn't count, since the crystal absorbs at or near those wavelengths.", "Sunlight (AM1.5G) offers 3.8 mA/cm² above the band gap of 2.72 eV, of which a film 500 nm thick on a mirror, with no reflection at its front, absorbs 2.9. With only the radiative loss of a perfect absorber with that gap, a film's efficiency would be 6.5%."]}, "run_times": {"this_property": ["HSE06 single point with band energies (8 atoms, 75 k-points, bands at 2 k-points): 67 s on 16 vCPUs (Intel Xeon).", "r²SCAN single point with independent-particle optics, 2 runs (8 atoms, 5×5×5 k-mesh): 9 s (1 k-point for the optics, 15 empty bands) and 78 s (36 empty bands) on 4 vCPUs (AMD EPYC).", "Together these used 24 vCPU-minutes."]}}